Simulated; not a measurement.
{"material": "P6₃22 Ni₃N(11-21) on I4/mmm NbGa₃(101)", "family": "joints between two conductors", "design": {"substrate": "NbGa3", "film": "Ni3N", "fit": 1}, "method": "One abrupt interface between two stoichiometric slabs in vacuum, at 0 K, with the film strained to the substrate. Indices are on the axes of each space group's standard setting. Each crystal was relaxed beforehand in r²SCAN+rVV10 in VASP. The learned potential PET-MAD ranked its faces and endings, and with D3 chose the arrangement, and but for magnetic metals and some other magnets set the film's thinning and inner displacements and each slab's far face, which DFT holds as they are. r²SCAN+rVV10 in our DFT code (PAW, 480 eV, dipole correction) relaxed up to 6 Å on each side of the interface, and the same atoms of each slab alone, for up to three pairs of endings. The values are those of the pair with the highest work of separation less the cost of its two cuts, which is the potential's less what the bare slabs gain in DFT.", "check_against_measurements": {"summary": "The works were compared with published values for 30 pairs. The 6 pairs of solid elements, whose values rest on estimated surface energies, were 0.27 J/m² off (root mean square), but the 24 of a metal on a carbide, nitride or boride, mostly measured as liquid drops and then raised by 28% (the median by which the solid metals' calculated surface energies exceed their liquids' measured surface tensions), were 1.3 J/m² too high on average, and their differences hardly beat predicting none (1.15 against 1.26 J/m²). The work functions of 41 faces, nearly all of elements, were 0.31 eV off, and 0.11 eV too low on average. Works between other compounds, and the distance, are unchecked. About a fifth of the library was added after this comparison: most of its magnets, ordered alloys and semimetals, every crystal of over 24 atoms, and those with Pr, Nd or a noble gas.", "properties": {"work of separation": {"bar": "missed, with an error in a change of 1.18 J/m², against a bar of 0.45 and 1.44 for predicting no change", "least_change_taken_as_resolved": "1.45 J/m²"}, "contact potential": {"bar": "missed, with an error in a change of 0.41 eV, against a bar of 0.30 and 0.82 for predicting no change", "least_change_taken_as_resolved": "0.45 eV"}}}, "warnings": ["Nothing tests how far the two crystals would react in time, or whether this interface could be grown. Other faces, endings or oxygen contents can give very different values."], "substrate": {"formula": "NbGa3", "space_group": "I4/mmm", "lattice_lengths_A": [3.779, 3.779, 8.69], "face": "(101)", "cells_in_the_ending": 1, "outer_planes_before_relaxing": "Ga, Nb at 0.9 Å, Ga at 1.7 Å, Ga at 2.6 Å", "on_the_relaxed_bare_face": "each element's outermost atom lies at a depth of 0.0 Å for Ga and 0.9 Å for Nb", "bare_work_function_eV": 4.6}, "film": {"formula": "Ni3N", "space_group": "P6_322", "lattice_lengths_A": [4.57, 4.57, 4.228], "face": "(11-21)", "cells_in_the_ending": 1, "outer_planes_before_relaxing": "Ni₃N, Ni₃ at 0.4 Å, N at 1.2 Å, Ni₃N at 2.1 Å", "on_the_relaxed_bare_face": "each element's outermost atom lies at a depth of 0.0 Å for N and 0.0 Å for Ni", "note": "The lattice lengths are the unstrained crystal's, and the bare levels the strained film's.", "bare_work_function_eV": 5.15}, "fit": "2 cells of Ni₃N(11-21) on 4 of NbGa₃(101), with [1-100] along [010], in 71.6 Å² and 160 atoms; the film is strained by −1.4% and −4.5% in the plane and +3.2% along its normal", "values": {"work_of_separation_J_per_m2": 3.65, "shortest_distance_across_A": 2.02, "contact_potential_eV": 0.55}, "standard_errors": {}, "definitions": {"work_of_separation_J_per_m2": "The energy to part the interface into two relaxed slabs, with the film still strained.", "shortest_distance_across_A": "The shortest distance between an atom of the substrate and one of the film.", "contact_potential_eV": "The film's work function less the substrate's, on the bare faces that join."}, "search": ["the learned potential PET-MAD, with D3's dispersion, relaxed 64 placings of 4 pairs of endings, and has a work of separation of 3.79 J/m² for this one", "NbGa₃ ends, before relaxing and in one cell of its face, in Ga, Nb at 0.9 Å, Ga at 1.7 Å, Ga at 2.6 Å", "Ni₃N ends, before relaxing and in one cell of its face, in Ni₃N, Ni₃ at 0.4 Å, N at 1.2 Å, Ni₃N at 2.1 Å", "Ni₃N is chiral, and the search may have laid it in either hand"], "other_endings": ["in the same DFT with Ni₃N ending in N, Ni₃N at 0.9 Å, Ni₃ at 1.2 Å, N at 2.0 Å, which ranks 0.22 J/m² behind: contact potential +0.84 eV and work of separation 3.43 J/m², with a bare work function of 5.43 eV for Ni₃N and N–Nb nearest across (its joined cell's furthest atom, of N, moved 1.33 Å; less sure, for a rearranged joined cell and a rearranged bare slab)", "in the same DFT with NbGa₃ ending in Ga, Ga at 0.9 Å, Nb at 1.7 Å, Ga at 2.6 Å, which ranks 0.56 J/m² behind: contact potential +0.85 eV and work of separation 3.10 J/m², with a bare work function of 4.30 eV for NbGa₃ and N–Ga nearest across (its joined cell's furthest atom, of Ga, moved 0.91 Å)"], "bonding": "shortest distance across 2.02 Å (N–Nb, the film's atom first); contacts within 1.17 times their covalent radii and 0.7 Å of both atoms' shortest: N–Nb 2.8 per nm² at 2.02–2.08 Å, Ni–Ga 20.9 per nm² at 2.29–2.86 Å, Ni–Nb 12.6 per nm² at 2.76–3.05 Å", "structure": {"cell_A": [[-7.558, 0.0, 0.0], [0.0, -9.476, 0.0], [0.0, 0.0, 40.32]], "symbols": "Ga Ga Nb Ga Ga Ga Nb Ga Ga Ga Nb Ga Ga Ga Nb Ga Ga Ga Nb Ga Ga Ga Nb Ga Ga Ga Nb Ga Ga Ga Nb Ga Ga Ga Nb Ga Ga Ga Nb Ga Ga Ga Nb Ga Ga Ga Nb Ga Ga Ga Nb Ga Ga Ga Nb Ga Ga Ga Nb Ga Ga Ga Nb Ga N Ni Ni Ni N Ni Ni Ni N Ni Ni Ni N Ni Ni Ni N Ni Ni Ni N Ni Ni Ni N Ni Ni Ni N Ni Ni Ni N Ni Ni Ni N Ni Ni Ni N Ni Ni Ni N Ni Ni Ni N Ni Ni Ni N Ni Ni Ni N Ni Ni Ni N Ni Ni Ni N Ni Ni Ni N Ni Ni Ni N Ni Ni Ni N Ni Ni Ni N Ni Ni Ni N Ni Ni Ni N Ni Ni Ni N Ni Ni Ni", "substrate_atoms": 64, "positions_from_the_learned_potential_A": [[-3.77, -1.03, 7.31], [-1.89, -2.68, 7.96], [-3.78, -4.53, 8.92], [-3.78, -1.8, 9.85], [-1.89, -3.78, 10.64], [-1.89, -1.02, 11.53], [-3.78, -3.01, 12.4], [-3.78, -0.27, 13.27], [-1.89, -2.26, 14.13], [-3.78, -4.25, 14.98], [-3.79, -1.5, 15.85], [-1.89, -3.49, 16.69], [-1.9, -0.74, 17.61], [-3.71, -2.78, 18.46], [-5.64, -4.77, 19.4], [-1.77, -1.84, 20.04], [-1.88, -5.76, 7.31], [-7.56, -7.42, 7.96], [-1.89, -9.27, 8.92], [-1.89, -6.54, 9.85], [-7.56, -8.52, 10.64], [-0.0, -5.76, 11.53], [-1.89, -7.75, 12.4], [-1.89, -5.01, 13.27], [0.0, -7.0, 14.13], [-1.91, -9.0, 14.99], [-1.89, -6.23, 15.87], [-0.02, -8.24, 16.69], [-7.54, -5.48, 17.62], [-1.85, -7.55, 18.5], [-3.77, -0.04, 19.4], [-0.04, -6.58, 20.08], [-7.55, -1.03, 7.31], [-5.67, -2.68, 7.96], [-7.56, -4.53, 8.92], [-7.56, -1.8, 9.85], [-5.67, -3.78, 10.64], [-5.67, -1.02, 11.53], [-0.0, -3.01, 12.4], [-0.0, -0.27, 13.27], [-5.67, -2.26, 14.13], [-7.55, -4.26, 15.0], [-7.56, -1.49, 15.87], [-5.66, -3.5, 16.74], [-5.64, -0.74, 17.6], [-0.02, -2.83, 18.46], [-1.95, -4.7, 19.36], [-5.67, -2.09, 19.95], [-5.66, -5.76, 7.31], [-3.78, -7.42, 7.96], [-5.67, -9.27, 8.92], [-5.67, -6.54, 9.85], [-3.78, -8.52, 10.64], [-3.78, -5.76, 11.53], [-5.67, -7.75, 12.4], [-5.67, -5.01, 13.27], [-3.78, -7.0, 14.13], [-5.66, -8.99, 14.99], [-5.67, -6.24, 15.85], [-3.78, -8.23, 16.75], [-3.78, -5.45, 17.58], [-5.75, -7.5, 18.4], [-7.48, -9.41, 19.34], [-3.86, -6.84, 19.89], [-3.8, -8.05, 33.01], [-5.17, -1.72, 32.18], [-6.29, -6.38, 32.08], [-3.9, -6.48, 32.28], [-6.42, -0.43, 32.16], [-0.13, -8.64, 31.95], [-2.6, -8.71, 31.93], [-5.12, -8.62, 32.0], [-0.07, -7.02, 31.09], [-5.1, -5.38, 30.21], [-6.37, -0.6, 30.23], [-3.92, -0.64, 30.16], [-2.61, -8.84, 30.03], [-3.92, -7.56, 29.88], [-6.37, -7.6, 29.82], [-5.11, -2.8, 29.79], [-3.83, -5.94, 28.99], [-5.11, -9.07, 28.17], [-2.58, -9.01, 28.15], [-0.12, -9.05, 28.1], [-6.38, -7.77, 27.96], [-3.9, -1.75, 27.82], [-6.36, -1.78, 27.77], [-5.11, -6.47, 27.75], [-3.84, -0.13, 26.93], [-5.1, -3.25, 26.1], [-6.36, -7.95, 26.09], [-3.91, -7.98, 26.04], [-6.38, -1.96, 25.9], [-3.9, -5.41, 25.75], [-6.36, -5.46, 25.72], [-5.1, -0.67, 25.69], [-0.08, -8.54, 24.88], [-5.12, -6.94, 24.03], [-2.59, -6.86, 24.01], [-0.15, -6.92, 23.96], [-6.4, -5.65, 23.84], [-3.92, -9.07, 23.69], [-6.34, -9.11, 23.74], [-5.09, -4.38, 23.69], [-3.83, -7.43, 22.78], [-5.16, -1.0, 21.94], [-6.4, -5.81, 21.97], [-3.92, -5.72, 21.92], [-6.46, -9.33, 21.14], [-0.1, -8.11, 21.82], [-2.55, -8.05, 21.6], [-5.13, -8.08, 21.64], [-0.02, -3.32, 33.01], [-1.39, -6.46, 32.18], [-2.51, -1.64, 32.08], [-0.12, -1.74, 32.28], [-2.64, -5.17, 32.16], [-3.9, -3.9, 31.95], [-6.38, -3.97, 31.93], [-1.34, -3.88, 32.0], [-3.85, -2.29, 31.09], [-1.32, -0.64, 30.21], [-2.59, -5.34, 30.23], [-0.14, -5.38, 30.16], [-6.39, -4.1, 30.03], [-0.14, -2.82, 29.88], [-2.59, -2.86, 29.82], [-1.33, -7.54, 29.79], [-0.05, -1.2, 28.99], [-1.33, -4.33, 28.17], [-6.36, -4.28, 28.15], [-3.9, -4.32, 28.1], [-2.6, -3.03, 27.96], [-0.12, -6.48, 27.82], [-2.58, -6.52, 27.77], [-1.33, -1.73, 27.75], [-0.06, -4.86, 26.93], [-1.34, -8.0, 26.12], [-2.57, -3.2, 26.08], [-0.12, -3.24, 26.05], [-2.61, -6.7, 25.9], [-0.13, -0.69, 25.77], [-2.6, -0.72, 25.7], [-1.33, -5.4, 25.7], [-3.83, -3.76, 24.85], [-1.33, -2.17, 24.05], [-6.34, -2.09, 24.03], [-3.92, -2.22, 23.8], [-2.63, -0.9, 23.82], [-0.12, -4.36, 23.72], [-2.56, -4.4, 23.73], [-1.34, -9.09, 23.66], [-0.02, -2.72, 22.83], [-1.37, -5.87, 21.99], [-2.71, -0.97, 21.95], [-0.09, -1.14, 21.86], [-2.56, -4.63, 21.31], [-3.81, -3.24, 21.14], [-6.2, -3.38, 21.81], [-1.39, -3.33, 21.8]], "relaxed_positions_A": [[-3.77, -1.03, 7.31], [-1.89, -2.68, 7.96], [-3.78, -4.53, 8.92], [-3.78, -1.8, 9.85], [-1.89, -3.78, 10.64], [-1.89, -1.02, 11.53], [-3.78, -3.01, 12.4], [-3.78, -0.27, 13.27], [-1.89, -2.26, 14.13], [-3.78, -4.26, 15.0], [-3.79, -1.52, 15.87], [-1.9, -3.52, 16.72], [-1.9, -0.77, 17.64], [-3.72, -2.83, 18.49], [-5.62, -4.82, 19.45], [-1.78, -1.84, 20.08], [-1.88, -5.76, 7.31], [-7.56, -7.42, 7.96], [-1.89, -9.27, 8.92], [-1.89, -6.54, 9.85], [-7.56, -8.52, 10.64], [-0.0, -5.76, 11.53], [-1.89, -7.75, 12.4], [-1.89, -5.01, 13.27], [0.0, -7.0, 14.13], [-1.9, -9.0, 15.0], [-1.89, -6.25, 15.88], [-0.02, -8.25, 16.69], [-7.58, -5.49, 17.68], [-1.84, -7.58, 18.53], [-3.8, -0.1, 19.43], [-0.03, -6.61, 20.12], [-7.55, -1.03, 7.31], [-5.67, -2.68, 7.96], [-7.56, -4.53, 8.92], [-7.56, -1.8, 9.85], [-5.67, -3.78, 10.64], [-5.67, -1.02, 11.53], [0.0, -3.01, 12.4], [0.0, -0.27, 13.27], [-5.67, -2.26, 14.13], [-7.56, -4.26, 15.01], [-7.56, -1.51, 15.89], [-5.67, -3.51, 16.75], [-5.65, -0.78, 17.63], [-0.04, -2.86, 18.5], [-2.01, -4.77, 19.47], [-5.68, -2.15, 19.97], [-5.66, -5.76, 7.31], [-3.78, -7.42, 7.96], [-5.67, -9.27, 8.92], [-5.67, -6.54, 9.85], [-3.78, -8.52, 10.64], [-3.78, -5.76, 11.53], [-5.67, -7.75, 12.4], [-5.67, -5.01, 13.27], [-3.78, -7.0, 14.13], [-5.66, -9.0, 15.01], [-5.68, -6.25, 15.87], [-3.77, -8.25, 16.75], [-3.8, -5.5, 17.6], [-5.74, -7.52, 18.41], [-7.47, -9.46, 19.4], [-3.85, -6.93, 19.91], [-3.76, -8.05, 33.06], [-5.13, -1.72, 32.22], [-6.25, -6.38, 32.13], [-3.86, -6.47, 32.32], [-6.39, -0.43, 32.2], [-0.09, -8.64, 31.99], [-2.56, -8.7, 31.97], [-5.08, -8.61, 32.04], [-0.03, -7.02, 31.14], [-5.06, -5.38, 30.25], [-6.33, -0.6, 30.28], [-3.88, -0.64, 30.21], [-2.57, -8.83, 30.07], [-3.88, -7.56, 29.92], [-6.33, -7.6, 29.86], [-5.08, -2.8, 29.83], [-3.79, -5.93, 29.04], [-5.07, -9.07, 28.21], [-2.54, -9.01, 28.19], [-0.08, -9.05, 28.14], [-6.34, -7.77, 28.0], [-3.86, -1.74, 27.86], [-6.32, -1.78, 27.82], [-5.07, -6.47, 27.8], [-3.81, -0.12, 26.98], [-5.04, -3.24, 26.12], [-6.34, -7.94, 26.13], [-3.87, -7.98, 26.07], [-6.33, -1.96, 25.95], [-3.85, -5.4, 25.78], [-6.33, -5.46, 25.77], [-5.06, -0.66, 25.73], [-0.03, -8.56, 24.9], [-5.1, -6.93, 24.05], [-2.58, -6.84, 24.04], [-0.13, -6.93, 24.01], [-6.4, -5.66, 23.88], [-3.87, -9.06, 23.7], [-6.3, -9.13, 23.77], [-5.08, -4.41, 23.77], [-3.81, -7.39, 22.79], [-5.08, -0.96, 21.9], [-6.43, -5.78, 22.0], [-3.99, -5.64, 21.84], [-6.43, -9.33, 21.13], [-0.08, -8.14, 21.83], [-2.54, -8.03, 21.64], [-5.14, -8.01, 21.67], [0.02, -3.31, 33.06], [-1.35, -6.46, 32.22], [-2.47, -1.64, 32.13], [-0.08, -1.74, 32.32], [-2.61, -5.17, 32.2], [-3.87, -3.9, 31.99], [-6.34, -3.97, 31.97], [-1.3, -3.88, 32.04], [-3.81, -2.28, 31.14], [-1.28, -0.64, 30.25], [-2.55, -5.34, 30.28], [-0.1, -5.37, 30.21], [-6.35, -4.1, 30.07], [-0.1, -2.82, 29.92], [-2.55, -2.86, 29.86], [-1.3, -7.54, 29.83], [-0.01, -1.2, 29.04], [-1.3, -4.33, 28.21], [-6.32, -4.27, 28.19], [-3.86, -4.31, 28.14], [-2.56, -3.03, 28.0], [-0.08, -6.48, 27.86], [-2.54, -6.52, 27.82], [-1.29, -1.73, 27.8], [-0.03, -4.86, 26.98], [-1.31, -7.99, 26.13], [-2.53, -3.19, 26.11], [-0.07, -3.24, 26.08], [-2.57, -6.69, 25.93], [-0.1, -0.7, 25.79], [-2.58, -0.71, 25.72], [-1.3, -5.4, 25.74], [-3.75, -3.78, 24.86], [-1.29, -2.17, 24.02], [-6.31, -2.09, 24.08], [-3.9, -2.2, 23.87], [-2.61, -0.91, 23.85], [-0.11, -4.36, 23.77], [-2.6, -4.35, 23.57], [-1.32, -9.09, 23.7], [0.07, -2.74, 22.86], [-1.34, -5.92, 22.02], [-2.65, -0.94, 21.99], [-0.0, -1.17, 21.89], [-2.5, -4.6, 21.49], [-3.71, -3.18, 21.09], [-6.07, -3.38, 21.88], [-1.18, -3.38, 21.71]], "largest_force_eV_per_A": 0.068}, "run_times": ["structure search with the learned potential PET-MAD and D3 (160 atoms): 605 s on 16 vCPUs (AMD EPYC).", "r²SCAN+rVV10 relaxation of a slab in our DFT code, 7 runs (64 to 160 atoms): 82 to 737 s each on 16 vCPUs (AMD EPYC).", "r²SCAN+rVV10 single point of a slab in our DFT code, 7 runs (64 to 160 atoms): 63 to 558 s each on 16 vCPUs (AMD EPYC, Intel Xeon)."]}